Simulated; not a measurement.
{"molecule": "CoCp(OH2)", "what": "The cross section and rate for the ionisation of aqua(cyclopentadienyl)cobalt by electrons, with its polarisability, in the gas", "formula": "C5H7CoO", "ligands": {"Cp": "cyclopentadienyl", "OH2": "aqua"}, "about": "Each species is calculated as one molecule in vacuum, in its lowest form found. Molecules are chosen to fill series, and some have never been made.", "series": ["The ions of MCp(OH2), in the gas", "The ions of CoCpL (L neutral), in the gas"], "method": {"structure": "The lowest form found of the neutral, a triplet, from starts that the learned potential OrbMol-v2 proposed. It was relaxed in ωB97X-D3(BJ), in PySCF.", "cross_section": "The binary-encounter-Bethe (BEB) model of Kim and Rudd (Phys. Rev. A 50, 3954), a formula with no fitted constant, on the binding and kinetic energies of Hartree–Fock orbitals from PySCF 2.15.1. Those are in def2-TZVP. The level with the largest share (56%) of the orbital that ωB97X-D3(BJ)'s ion lacks is moved to ωB97M-V's vertical ionisation energy, as is any that lies above that, and the others keep Hartree–Fock's energies, which are often too deep. The rates depend strongly on those levels, so they're rougher than the peak. It's the total over all the ions that a collision gives, but leaves out excitation followed by autoionisation. Orbitals of like energies are listed together. Atoms beyond Ne have that basis uncontracted, and SBKJC core potentials, after Huo and Kim (Chem. Phys. Lett. 319, 576). Ionisation from those cores is left out.", "on_G₀W₀'s_levels": "The same sum, on ωB97X-D3(BJ)'s orbitals in that basis, with their binding energies from PySCF's G₀W₀ (density-fitted, by analytic continuation), and with no level moved. Each estimates a band of the photoelectron spectrum, without spin–orbit coupling, though beyond about 20 eV a real band often breaks up into satellites. Levels that DFT puts deeper than 40 eV only keep DFT's energies, and are marked so. A level's make-up is Löwdin's, in the free atoms' orbitals. Each spin has levels of its own, which only roughly stand for the ion's multiplets.", "dipole_and_polarisability": "ωB97M-V without its VV10 term, in PySCF, with all electrons in x2c-TZVPPall and diffuse functions. The polarisability is the electronic part alone, from the dipole in small static fields."}, "checks_against_measurements": ["On 1 measured peak cross section of a transition metal's compound, BEB on Hartree–Fock's levels is off by 0.30 Å² (2.0%), but that is too few to judge. BEB on G₀W₀'s levels is off by 9.7%.", "The rates, and the cross sections away from the peak, aren't checked.", "On 23 measured first photoelectron bands of transition metals' compounds (mostly closed shells), G₀W₀ is off by a mean of 0.25 eV (2.6%) and at most 0.7 eV, which passes the limit of 5% that was set beforehand. Their deeper levels aren't checked.", "On 16 measured polarisabilities (of hydrides, halides, three metallocenes and OsO4), ωB97M-V is off by a mean of 0.31 Å³ (3.6%), which passes the limit of 6% that was set beforehand, as do its trends. It had no case like this one, so this counts as unchecked."], "vertical_ionisation_energy_eV": {"ωB97M-V": 5.99, "PBE0-D3(BJ)": 5.92, "r²SCAN-D4": 6.06, "B2GP-PLYP-D3(BJ)": 6.37, "CCSD(T)": 6.13}, "Hartree–Fock_orbitals_[binding_eV,kinetic_eV,electrons]": [[7.0, 46.6, 1], [7.3, 47.6, 1], [7.5, 68.7, 1], [7.8, 64.3, 1], [9.0, 155.9, 1], [9.2, 145.0, 1, "moved to the ionisation energy"], [9.5, 176.4, 1], [11.5, 193.1, 3], [12.8, 142.4, 2], [13.3, 36.9, 2], [13.4, 43.0, 2], [13.6, 26.7, 1], [13.6, 32.1, 1], [14.2, 34.6, 2], [14.6, 72.9, 1], [14.7, 86.1, 1], [16.2, 60.9, 1], [16.5, 71.6, 1], [18.3, 45.4, 3], [18.4, 39.3, 1], [19.2, 35.9, 4], [21.4, 49.3, 2], [25.2, 41.5, 4], [30.8, 38.2, 2], [38.7, 71.6, 2], [73.4, 112.9, 3], [80.2, 114.7, 3], [116.9, 59.7, 1], [122.6, 60.2, 1], [304.7, 435.9, 10], [561.6, 794.4, 2]], "BEB_cross_section_Å²": {"8 eV": 0.37, "10 eV": 1.28, "12 eV": 2.17, "15 eV": 3.74, "20 eV": 6.8, "30 eV": 11.7, "50 eV": 16.1, "70 eV": 17.3, "100 eV": 17.3, "200 eV": 14.5, "500 eV": 9.05, "1000 eV": 5.64}, "its_peak": {"eV": 83, "Å²": 17.5}, "BEB_rate_coefficient_for_Maxwellian_electrons_m³_per_s": {"kT = 2 eV": {"value": 1.4e-15, "with_the_methods'_highest_and_lowest_ionisation_energies": [1.3e-15, 1.4e-15]}, "kT = 3 eV": {"value": 6.7e-15, "with_the_methods'_highest_and_lowest_ionisation_energies": [6.5e-15, 6.8e-15]}, "kT = 5 eV": {"value": 3e-14, "with_the_methods'_highest_and_lowest_ionisation_energies": [3e-14, 3e-14]}, "kT = 10 eV": {"value": 1.3e-13, "with_the_methods'_highest_and_lowest_ionisation_energies": [1.3e-13, 1.3e-13]}}, "on_G₀W₀'s_levels": {"G₀W₀_levels_[binding_eV,kinetic_eV,electrons,make-up]": [[6.0, 173.1, 2, "86% Co 3d"], [6.7, 84.5, 2, "72% C 2p, 24% Co 3d"], [6.7, 182.1, 1, "87% Co 3d"], [7.5, 195.4, 2, "94% Co 3d"], [7.9, 193.0, 1, "89% Co 3d"], [8.1, 50.7, 2, "84% C 2p"], [9.4, 146.7, 2, "64% Co 3d, 31% C 2p"], [12.2, 37.5, 4, "78% C 2p"], [12.6, 31.8, 2, "80% C 2p"], [12.8, 40.9, 1, "71% C 2p"], [12.9, 34.7, 2, "71% C 2p, 24% H 1s"], [13.0, 46.3, 1, "64% C 2p, 25% H 1s"], [14.8, 61.7, 2, "90% O 2p"], [16.7, 30.9, 2, "50% C 2p, 28% H 1s"], [16.9, 56.8, 2, "74% O 2p"], [17.1, 36.6, 4, "48% C 2p, 25% C 2s"], [20.6, 50.5, 2, "70% O 2p, 27% H 1s"], [21.6, 42.2, 4, "55% C 2s, 29% C 2p"], [26.0, 38.8, 2, "63% C 2s, 25% C 2p"], [34.3, 72.2, 2, "71% O 2s, 25% H 1s"], [64.8, 113.2, 3, "100% Co 3p", "DFT's"], [67.7, 114.4, 3, "100% Co 3p", "DFT's"], [102.9, 59.7, 1, "98% Co 3s", "DFT's"], [105.6, 60.1, 1, "98% Co 3s", "DFT's"], [278.8, 435.5, 10, "99% C 1s", "DFT's"], [525.2, 793.8, 2, "100% O 1s", "DFT's"]], "BEB_cross_section_Å²": {"8 eV": 0.529, "10 eV": 1.66, "12 eV": 2.77, "15 eV": 5.03, "20 eV": 8.88, "30 eV": 14.6, "50 eV": 19.5, "70 eV": 20.8, "100 eV": 20.6, "200 eV": 17.2, "500 eV": 10.7, "1000 eV": 6.67}, "its_peak": {"eV": 80, "Å²": 20.9}, "BEB_rate_coefficient_for_Maxwellian_electrons_m³_per_s": {"kT = 2 eV": 1.9e-15, "kT = 3 eV": 8.9e-15, "kT = 5 eV": 3.9e-14, "kT = 10 eV": 1.6e-13}, "agreement": "Its first level, at 5.93 eV, is 1% below ωB97M-V's vertical ionisation energy without its spin–orbit shift. Its peak is 19% above that on Hartree–Fock's levels, and its rate at kT = 3 eV is 32% above theirs."}, "in_ωB97M-V": {"dipole_moment_D": 5.24, "mean_polarisability_Å³": 13.1}, "atoms_in_ωB97X-D3(BJ)_Å": "Co 0.000 0.000 0.000; C 0.075 2.080 -0.575; C -0.694 1.357 -1.540; C 0.143 0.350 -2.105; C 1.433 0.446 -1.495; C 1.385 1.516 -0.546; H -0.267 2.935 0.010; H -1.728 1.561 -1.821; H -0.144 -0.354 -2.887; H 2.308 -0.156 -1.742; H 2.217 1.863 0.068; O -1.250 -0.889 1.399; H -2.145 -0.743 1.063; H -1.208 -0.408 2.237", "run_times": ["ωB97X-D3(BJ) relaxations of a neutral species, with its vibrations, and its single points in four functionals and with spin–orbit coupling, and its ions at that structure, its Hartree–Fock orbitals and its dipole in small fields, in PySCF (14 atoms): 2,389 s on 8 vCPUs (AMD EPYC).", "ωB97X-D3(BJ) single points of a neutral and its cation, with the neutral's Hartree–Fock orbitals and G0W0 levels, in PySCF (14 atoms): 236 s on 4 vCPUs (Intel Xeon)."]}